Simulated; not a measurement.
{"formula": "EuZnGeS4", "space_group": "Fddd", "property": "relaxed structure and ground state", "method": {"name": "vdW-DF-cx", "program": "VASP 6.6.1", "in_general": "The crystal is relaxed with density functional theory in VASP, a plane-wave PAW code, using vdW-DF-cx, a nonlocal van der Waals functional, with spin. DFT starts from a learned potential's guess (PET-MAD or PET-OMat) where that lies near the starting structure, and from the starting structure too where the guess goes far. A few collinear magnetic orders are tried wherever a moment survives, and the relaxation keeps the starting symmetry unless such an order lowers it. All this is at 0 K, for perfectly ordered crystals, without zero-point energy, spin–orbit coupling or a Hubbard U. VASP gives the energies, forces and stresses, and our own optimiser moves the atoms and the cell, with the stress corrected for the finite cutoff.", "caveats": ["The ground state's runs didn't search the filling of the open d or f shell, so a state of lower energy, perhaps with a gap, may have been missed.", "Its measured Zn–S and Ge–S bonds are about equally long, so Zn and Ge are probably mixed in the real crystal. Here they are ordered."]}, "caution": "Some of these results are doubtful; see the notes after them.", "values": {"volume_Å3_per_atom": 21.76, "density_g_per_cm3": 4.56, "formation_energy_eV_per_atom": -1.021, "band_gap_eV": 0.0, "magnetic_order": "antiferromagnetic", "net_spin_moment_μB_per_formula_unit": 0.0, "largest_atomic_spin_moment_μB": 6.68}, "structure": {"origin_choice": 2, "cell": {"a": 12.097, "b": 20.055, "c": 20.086}, "sites": [["Eu", "8a", 0.125, 0.125, 0.125], ["Eu", "8b", 0.125, 0.125, 0.625], ["Eu", "16g", 0.125, 0.125, 0.3714], ["Zn", "32h", 0.0849, 0.2977, 0.2462], ["Ge", "32h", 0.1319, 0.2592, 0.7539], ["S", "32h", 0.0094, -0.0017, 0.9085], ["S", "32h", 0.0086, 0.2511, 0.6647], ["S", "32h", -0.0011, 0.343, 0.5], ["S", "32h", 0.0149, 0.0839, 0.7507]], "relaxed_in": "vdW-DF-cx", "starting_structure": "a measured one from the Crystallography Open Database", "before_relaxation": {"space_group": "Fddd", "origin_choice": 2, "cell": {"a": 12.234, "b": 20.398, "c": 20.682}, "sites": [["Eu", "8a", 0.125, 0.125, 0.125], ["Eu", "8b", 0.125, 0.125, 0.625], ["Eu", "16g", 0.125, 0.125, 0.3732], ["Zn", "32h", 0.0862, 0.3041, 0.2498], ["Ge", "32h", 0.1241, 0.2625, 0.7505], ["S", "32h", 0.0007, 0, 0.9167], ["S", "32h", 0.0013, 0.2503, 0.667], ["S", "32h", 0.0044, 0.345, 0.4991], ["S", "32h", 0.0149, 0.0794, 0.7512]]}}, "measured": ["Measured at 296 K: a = 12.234 Å, b = 20.398 Å and c = 20.682 Å (Chi et al., RSC Advances, 2017; COD 7227463). The relaxed volume is 5.6% smaller. In the measured cell, the relaxed fractional coordinates put every atom within 0.21 Å of its measured place. One Zn atom's 4 nearest S in the measured crystal lie at a mean of 2.28 Å, and in the relaxed one the same atoms lie at a mean of 2.34 Å. Either the calculation or the measurement may be at fault, since published coordinates are often much less sure than the cell."], "notes_on_the_results": {"notes": ["Relaxed EuZnGeS₄: space group Fddd, 56 atoms in the primitive cell, 21.76 Å³ per atom, 4.56 g/cm³", "Neighbours: Eu1 and Eu3 have 8 S at 2.93 to 3.09 Å. Eu2 has 8 S (4 at 2.97 and 4 at 3.00 Å). Zn has 4 S at 2.30 to 2.43 Å [ZnS₄, with angles of 97 to 128°]. Ge has 4 S at 2.22 to 2.37 Å [GeS₄ tetrahedron, angles 94 to 124°]. S1 has 2 Zn at 2.31 and 2.32 Å (75° apart) and 2 Eu at 2.96 and 3.04 Å. S2 has 2 Ge at 2.34 and 2.37 Å (86° apart) and 2 Eu at 3.00 and 3.09 Å. S3 and S4 have 1 Ge at 2.22 to 2.25 Å, 1 Zn at 2.30 to 2.43 Å (Ge–S–Zn 105 to 114°) and 2 Eu at 2.93 to 3.01 Å. The shortest Zn–Zn distance is 2.81 Å, Ge–Ge 3.22 Å, Zn–Ge 3.61 Å, Eu–Ge 3.68 Å and Eu–Zn 3.80 Å.", "This relaxation began from a learned potential's guess, far from the starting structure, from which the calculation couldn't be completed.", "Formation energy: −1.021 eV per atom, from bcc Eu (space group Im-3m, antiferromagnetic in vdW-DF-cx), hcp Zn (space group P6_3/mmc), Ge (space group Fd-3m) and orthorhombic S₈ (space group Fddd).", "Magnetism: undecided, since the lowest states are too close to rank with confidence. One has a net moment of 3.4 μB per formula unit, and the results here are for another, which is antiferromagnetic, with no net moment. Spins are opposed in all of the Eu1–Eu3 pairs at 4.95 Å and in all of the Eu2–Eu3 pairs at 5.09 Å. The spins form alternating (001) layers, 5.0 Å apart. The pairs that S bridges at over 140° are Eu–S–Eu at 5.86 Å (148 to 155°), all parallel. The moments within atomic spheres, whose radii are about 0.4 of each atom's shortest bond and so grow with it, are Eu1 ±6.62, Eu2 ±6.68, Eu3 ±6.64 μB. A doubled cell would be over our limit of 80 atoms, so spins that are one cell apart were parallel in every start.", "This is the lowest state found from eight collinear starts. On the structure relaxed from parallel spins, rougher runs with fewer k-points give the states these energies in meV per Eu, by the share of pairs that are opposed: all of Eu1–Eu3 at 4.95 Å, none of Eu2–Eu3 at 5.09 Å, none of Eu1–Eu3 at 5.86 Å and all of Eu2–Eu3 at 5.86 Å, −4.4; none of Eu1–Eu3 at 4.95 Å, all of Eu2–Eu3 at 5.09 Å, none of Eu1–Eu3 at 5.86 Å and all of Eu2–Eu3 at 5.86 Å, −4.2; this order (all of Eu1–Eu3 at 4.95 Å, all of Eu2–Eu3 at 5.09 Å, none of Eu1–Eu3 at 5.86 Å and none of Eu2–Eu3 at 5.86 Å), −4.0; all of Eu1–Eu3 at 4.95 Å, all of Eu2–Eu3 at 5.09 Å, all of Eu1–Eu3 at 5.86 Å and all of Eu2–Eu3 at 5.86 Å, −3.5; parallel, 0. With the full k-points, and relaxed only where that promised a gain, this state lies 3.5 meV per Eu below parallel spins. Relaxing this order promised next to no gain, so its structure is the one to which the parallel start relaxed. The order that is lowest in the list ends 0.6 meV per Eu above this one. The list leaves out further states, from −2.7 up.", "Band gap (vdW-DF-cx): none, or under 0.05 eV, as the valence and conduction bands touch or nearly do. The density of states at the Fermi level, averaged over about 0.1 eV, is 0.78 per eV per atom. But vdW-DF-cx puts europium's filled 4f states too high, which often closes a gap. The electrons here nearly fill whole bands, so the real crystal may well be a semiconductor."], "on_the_method": {"caveats": ["The density of states at the Fermi level, averaged over about 0.1 eV, is 0.78 per eV per atom. But vdW-DF-cx puts europium's filled 4f states too high, which often closes a gap."]}}, "run_times": {"this_calculation": ["The learned potential PET-OMat, first guess at the structure, which DFT may not use (56 atoms): 8 s on 4 vCPUs (Intel Xeon).", "VASP, vdW-DF-cx single point, 14 runs (56 atoms, spin-polarised): from 39 min (4 k-points, light settings) to 5.6 h (45 k-points) on 32 vCPUs, summing to 37 h.", "The learned potential PET-OMat, finite-difference Hessian to precondition DFT's relaxation, 3 runs (56 atoms): 15 to 16 s each on 4 vCPUs, summing to 47 s.", "VASP, vdW-DF-cx relaxation, 2 runs (56 atoms, spin-polarised): 9.2 h (3×3×3 k-mesh, 4 steps) and 9.5 h (16 k-points, 7 steps) on 32 vCPUs.", "VASP, vdW-DF-cx relaxation, unfinished (56 atoms, 2×2×2 k-mesh, spin-polarised): 10 h on 32 vCPUs (AMD EPYC).", "VASP, vdW-DF-cx single point with band energies, unfinished (56 atoms, 45 k-points, spin-polarised): 4.3 h on 32 vCPUs (AMD EPYC).", "VASP, check of an input that wasn't run, unfinished: 2 s on 32 vCPUs (AMD EPYC).", "VASP, vdW-DF-cx single point with band energies (56 atoms, 45 k-points, bands at 50 k-points, spin-polarised): 6.0 h on 32 vCPUs (AMD EPYC).", "Together these used 2441 vCPU-hours."]}}